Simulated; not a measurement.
{"film": "amorphous In–Ga–Zn oxide (In:Ga:Zn = 4:1:1)", "defect": "a proton", "series": "Protons in whole cells of amorphous In–Ga–Zn oxides, from film to film", "method": "Plane-wave PAW DFT in our DFT code, at the one k-point (¼, ¼, ¼) and at the film's own fixed lattice. r²SCAN found the structures, with the middle of a smooth cutoff at 330 eV in the searches and then at 540 eV. HSE06, DD-PBE0 and HISS are single points at those structures, at 510 eV. DD-PBE0 has 1/ε∞ = 0.257 of exact exchange, by the film's calculated ε∞, and HISS is a double range-separated hybrid. An even number of electrons was relaxed without spin, and then tested for a lower magnetic state in r²SCAN, but not in the hybrids. \"HSE06, relaxed\" has each structure converged again in HSE06. The search alone was at the k-point (½, ½, ½). A site is named by the metals about its O in the perfect film. The proton was relaxed from three starts on every O, and from more on the lower ones, with no anneal of the film. The hydride was relaxed in holes throughout the cell, and again about the lowest. A minimum or a hop wasn't kept if its atoms that move over 0.5 Å are 20 or more, and form a chain across the cell, and so join their own images. A glass can relax for good when it's disturbed. So at low or limiting minima the defect was undone and the film relaxed, and any gain of over 0.05 eV was added back there, and at each minimum that is nearer to that film than to the first. That test can miss a gain, so a low site may still owe some of its depth to one. It can also find a gain that a form hadn't taken, which puts that form too high. At −1, H was also searched throughout the cell as a hydroxyl beside two electrons that metals trap, mostly by drawing two metals together as the O between them made way. That search was at (¼, ¼, ¼), and passed over any form whose undoing left the glass itself lower. Each such form has its own correction for images. It had no hops, so how fast it arises is unknown. Hops between those minima were then tried in rounds, the likeliest to carry the flow first, by nudged elastic bands or from guessed saddles, and each saddle was converged and relaxed down both sides. It gets the lesser of their gains, and lies no lower than either. A converged elastic band also joins its own ends, at its top, and a low one that failed to was run longer, with twice the images. A band can step over a narrow saddle or a gain, or pass through a minimum or a hop that spans the cell, and so may join its ends too low. The search paired only minima whose O lie within 3.5 Å in the perfect film, and tried at most two hops between two O. But the film can shift two O together, so a last stage also allowed pairs whose O lie further apart, and any hop that was guessed to be low. It tried those that were likely to lower the way across, in up to six rounds. The long-range barrier is the top of the lowest way that was found from a site to its own periodic image, over the cell's lowest site, without the zero-point energy. The diffusivity D is that of one defect in equilibrium on the whole periodic network, as the mean of three axes. The search aims at the lowest way in any direction, so D is often that of one channel, which repeats from cell to cell. Rates are from harmonic transition-state theory with quantum modes and no thermal expansion, times Skodje and Truhlar's tunnelling factor for a parabolic barrier. A prefactor is one saddle's rate divided by exp(−barrier/kT), so it includes the zero-point energy, which the barrier leaves out. Every method's rate has r²SCAN's prefactor, in which any other mode within 15 cm⁻¹ of zero counts as 15. The modes are the whole cell's, at the search's settings. A site's share of the time includes its vibrations' free energy, and a rate from the lowest site counts only for that site's share. Only the sites and saddles that matter most were converged at 540 eV, and have their own hybrids and modes. The rest keep the search's energies, moved as those moved on average, though a hybrid can reorder them by a few tenths of an eV. A linear fit of ours, of the hybrids' energies to interatomic distances, then picked any further minima of charge +1 that a hybrid might put under the lowest, and up to three of those were converged too. One was passed over if it lay in another relaxed film, or if its own or a neighbour's undoing showed a gain in r²SCAN, or by that fit one of over half its depth in a hybrid. No value is the fit's. It also picked saddles to converge, where their assumed heights made a hybrid's way across seem too low or too high. A step's free energy is never taken as lower than that of either end. Where unconverged minima more than halved D in that way, the weightiest were converged too. A missed hop would make D too low, and a missed deeper site too high. A real film also has rarer and deeper sites than one cell, and other defects that trap, so fewer defects should move more slowly there. A formation energy has the Fermi level at the same method's conduction edge, with the atoms at rest, counts O from ½O₂ and H from ½H₂, and has Kumagai and Oba's correction for a charge's images, as the mean over the cell's converged structures at that charge. The level is the Fermi level at which the lowest forms that were found at the two charges tie, wherever they lie in the cell. It's counted from that edge, so one in the gap is negative. D at the edge is for the Fermi level at the conduction edge, if the proton freely becomes the cell's lowest hydride or, where that was searched, its lowest hydroxyl beside two trapped electrons, which are assumed not to move. It counts H's own three modes in each. A hydride can in fact hop, which may raise it by several decades where the (+1/−1) level is in the gap, while a lower form at −1 would lower it. In, Ga and Zn count as bonded to O within 2.65, 2.35 and 2.5 Å, and to H within 2.45, 2.2 and 2.25. A bond to O is broken or made if it passes that by 0.15 Å on both sides.", "film's_making": "The film is modelled by 7 cubic, periodic and stoichiometric cells of 174 atoms, with no surface and no hydrogen of their own. A learned potential cooled each from a melt, at 10 K/ps from 1,900 to 700 K, at no pressure. 1 more of this film's cells was dropped for beginning to crystallise. r²SCAN relaxed the cells to zero pressure, though a cube keeps a shear stress of about 1 GPa, and aged them: it put a vacancy (neutral, and +2) or a proton at each O, or a hydride beside each metal atom, relaxed, undid that and relaxed again, and kept any form that was over 0.04 eV lower with no O–O or metal–metal bond. A wider search can still find lower ones. A sputtered or ALD film isn't made so, and its structure may differ.", "known_errors": "In six cells of different compositions, r²SCAN's search went on with more starts at every O and about 70% more hops, but within its limits on which minima it pairs. That moved the barrier by at most 0.04 eV (3%), and D at 300 °C by at most 0.4 of a decade. An anneal by a learned potential, of 32 ps at up to 900 K, then led to a deeper site in two, by 0.12 and 0.18 eV (9 and 15% of the barrier, and about a decade in D), or in all six, by up to 0.5, if changes that span the cell count. In 14 cells the lowest site and the two weightiest saddles were converged again in a cell eight times as large, in r²SCAN at the lower cutoff and with no new search. The heights of 27 saddles moved by 0.12 eV (root mean square; 9% of the mean barrier), and by up to 0.3, while 1 didn't converge. None of those cells was of lowered density. Some of a site's depth in a hybrid may be a gain of the film's that r²SCAN lacks. The remaining tests were of single hops in such films. At the full cutoff and with opposite finite differences, 12 hops' r²SCAN prefactors moved by 0.08 of a decade (root mean square; 20%), but the harmonic approximation itself wasn't tested. At the same structures, 31 r²SCAN barriers differed in VASP by 0.05 eV (root mean square; 6%). Against the RPA at the same structures, 36 barriers of defects with H were on average 12% lower in r²SCAN, and 7 to 8% in HSE06 and DD-PBE0, while HISS's scattered by 12%. For 24 of bare vacancies, the root mean square difference was 5% in HSE06 and DD-PBE0, 10% in r²SCAN and 14% in HISS.", "lab_check": "For H⁺ in crystalline In₂O₃, HSE06's diffusivity at 450 °C was 6 times the measured one, within our bar of 30 times, but its activation energy was 44% (0.21 eV) too high, which misses our bar of 25%. In amorphous InGaZnO₄, HSE06's diffusivity (a geometric mean of eight cells) was off from four measured ones by a factor of 12 (from the logarithms' root mean square), within the bar of 30, being about 12 times too low at 100 °C and 19 times too high at 400. Its activation energy was 54% (0.44 eV) over the slope through those four, which misses the bar of 25%, and the other methods' were 46 to 68% over. The search was widened after the first comparison, in which HSE06 had a factor of 14 and 61%. The four are from one study, by way of a later paper's figure, of films rich in H whose ratio we took to be 1:1:1, and don't lie on one line: deuterium's slope up to 200 °C is 0.89 eV, and H's from 300 °C is 1.29. In crystalline ZnO, where we set no bar as measured slopes disagree, HSE06's diffusivity at 300 °C was about 85 times two measured ones, which traps may lower. Models of films' anneals and transistors' drift that were built on like calculations have missed their tests against measurements.", "cell": {"name": "cell 5", "atoms": "In48 Ga12 Zn12 O102", "side_Å": 13.17, "film's_density_g/cm³": 6.37, "defects_per_cm³": "4e+20"}, "search": "456 relaxations and 371 tried hops (11 of them in the last stage) gave 297 minima and 306 saddles that were kept. Of those, 7 sites and 13 tops were converged at 540 eV and kept, which in r²SCAN at 300 °C have 100% of the defect's time and 65% of the resistance. The main ones are given.", "lowest_sites": [{"site": "O 114 (In4)", "hydrogen": [{"nearest_O_Å": 1.0, "next_O_Å": 1.75, "between_those_O_Å": 2.73, "nearest_O's_metals": "In at 2.16 Å (5 O), In at 2.22 Å (6 O), In at 2.23 Å (6 O)", "Bader_charge_e": 0.63}], "film's_change": {"furthest_move": "In by 1.95 Å", "move_over_0.5_Å": "4 In and 8 O", "bonds_broken": "8 In–O and 1 Ga–O", "bonds_made": "8 In–O and 1 Ga–O"}, "over_the_lowest_eV": {"r²SCAN": 0.0, "HSE06": 0.08, "DD-PBE0": 0.09, "HISS": 0.31, "HSE06, relaxed": 0.01}, "share_of_the_defect's_time_in_r²SCAN": {"100 °C": "75%", "400 °C": "64%"}, "notes": ["Converging it again in HSE06 moved an atom by 0.6 Å, to the same structure as another site, so the two count once in relaxed HSE06.", "Here or in a minimum beside it the film itself has relaxed for good, for which 0.07 eV, from the search, was added to every method's energy."]}, {"site": "O 114 (In4)", "hydrogen": [{"nearest_O_Å": 1.004, "next_O_Å": 1.7, "between_those_O_Å": 2.69, "nearest_O's_metals": "In at 2.16 Å (5 O), In at 2.22 Å (6 O), In at 2.23 Å (6 O)", "Bader_charge_e": 0.63}], "film's_change": {"furthest_move": "In by 1.95 Å", "move_over_0.5_Å": "4 In and 10 O", "bonds_broken": "10 In–O and 1 Ga–O", "bonds_made": "8 In–O and 1 Ga–O"}, "over_the_lowest_eV": {"r²SCAN": 0.0, "HSE06": 0.0, "DD-PBE0": 0.01, "HISS": 0.17, "HSE06, relaxed": 0.01}, "share_of_the_defect's_time_in_r²SCAN": {"100 °C": "23%", "400 °C": "22%"}, "notes": ["Here or in a minimum beside it the film itself has relaxed for good, for which 0.07 eV, from the search, was added to every method's energy."]}, {"site": "O 107 (In2Zn)", "hydrogen": [{"nearest_O_Å": 0.977, "next_O_Å": 1.96, "between_those_O_Å": 2.87, "nearest_O's_metals": "In at 2.09 Å (6 O), In at 2.20 Å (5 O)", "Bader_charge_e": 0.6}], "film's_change": {"furthest_move": "O by 1.11 Å", "move_over_0.5_Å": "2 O and 1 Zn", "bonds_broken": "2 In–O, 1 Ga–O and 1 Zn–O", "bonds_made": "1 In–O and 1 Zn–O"}, "over_the_lowest_eV": {"r²SCAN": 0.13, "HSE06": 0.0, "DD-PBE0": 0.0, "HISS": 0.0, "HSE06, relaxed": 0.0}, "share_of_the_defect's_time_in_r²SCAN": {"100 °C": "1%", "400 °C": "9%"}, "notes": ["Here or in a minimum beside it the film itself has relaxed for good, for which 0.05 eV, from the search, was added to every method's energy."]}], "lowest_way_across_in_r²SCAN": {"steps": 14, "sites": "O 163 (In2GaZn), O 90 (In2Zn), O 108 (In3Zn), O 123 (In3Zn), O 173 (In3), O 164 (In3), O 137 (In3Zn), O 81 (In2GaZn), O 136 (InGaZn2), O 163 (In2GaZn)"}, "limiting_steps": [{"step": "the proton moves to another O", "top": "a saddle", "sites": ["In3", "In3"], "H_moves_Å": 2.76, "film's_change": {"furthest_move": "In by 0.36 Å"}, "hydrogen": [{"nearest_O_Å": 1.222, "next_O_Å": 1.29, "between_those_O_Å": 2.5, "nearest_O's_metals": "In at 2.18 Å (5 O), In at 2.19 Å (5 O), In at 2.19 Å (5 O)", "Bader_charge_e": 0.59}], "atoms_within_3.5_Å_of_the_moving_H_xyz": "H 0.00 0.00 0.00; O 0.13 -0.75 0.96; O -0.06 0.94 -0.88; In 1.74 1.44 0.19; O 0.13 -1.92 -1.58; In -1.21 0.53 2.13; In -1.12 -2.29 0.02; O 0.46 1.84 1.86; In -0.58 -0.31 -2.63; O -2.55 -0.73 1.06; O 2.89 -0.30 -0.06; O -2.54 -0.42 -1.84; In 1.63 -1.66 2.25; In -0.74 3.11 -1.34", "imaginary_wavenumber_cm⁻¹": 1210, "over_the_lowest_site_eV": {"r²SCAN": 1.46, "HSE06": 1.49, "DD-PBE0": 1.5, "HISS": 1.71, "HSE06, relaxed": 1.51}, "prefactor_from_r²SCAN's_lowest_site_THz": {"100 °C": 150.0, "200 °C": 49.0, "300 °C": 27.0, "400 °C": 19.0}, "share_of_the_network's_resistance_in_r²SCAN": {"100 °C": "56%", "400 °C": "20%"}}, {"step": "the proton turns on its O", "top": "a saddle", "sites": ["In2GaZn"], "H_moves_Å": 2.34, "film's_change": {"furthest_move": "O by 0.95 Å", "move_over_0.5_Å": "2 O and 1 Ga", "bonds_broken": "1 In–O, 1 Ga–O and 2 Zn–O", "bonds_made": "2 In–O"}, "hydrogen": [{"nearest_O_Å": 0.964, "next_O_Å": 2.29, "between_those_O_Å": 2.75, "nearest_O's_metals": "Ga at 1.96 Å (5 O), In at 2.22 Å (6 O)", "Bader_charge_e": 0.54}], "atoms_within_3.5_Å_of_the_moving_H_xyz": "H 0.00 0.00 0.00; O -0.61 0.68 0.30; Zn 1.60 -0.59 -1.35; O 2.11 0.60 0.67; Ga 0.68 1.79 1.28; O 1.29 1.15 -1.90; In -2.33 -0.53 1.00; O -1.10 -2.34 1.20; In -1.94 1.76 -1.75; O 2.44 -2.07 -0.42; O -1.11 -0.38 3.02; O -1.83 -0.05 -2.72; O -3.18 1.20 -0.06; Ga -0.30 -1.99 2.77; O 1.00 -1.86 -2.73; O 1.46 3.13 0.20; O 1.60 -1.69 2.57", "imaginary_wavenumber_cm⁻¹": 124, "over_the_lowest_site_eV": {"r²SCAN": 1.3, "HSE06": 1.25, "DD-PBE0": 1.25, "HISS": 1.33, "HSE06, relaxed": 1.25}, "prefactor_from_r²SCAN's_lowest_site_THz": {"100 °C": 0.22, "200 °C": 0.29, "300 °C": 0.35, "400 °C": 0.4}, "share_of_the_network's_resistance_in_r²SCAN": {"100 °C": "10%", "400 °C": "6%"}, "sets_the_barrier_in": ["r²SCAN", "HSE06", "DD-PBE0", "HSE06, relaxed"]}, {"step": "the film rearranges about the defect", "top": "a saddle", "sites": ["In4"], "H_moves_Å": 0.44, "film's_change": {"furthest_move": "O by 1.91 Å", "move_over_0.5_Å": "3 O, 2 In and 1 Zn", "bonds_broken": "3 In–O and 1 Ga–O", "bonds_made": "2 In–O and 1 Zn–O"}, "hydrogen": [{"nearest_O_Å": 0.976, "next_O_Å": 2.4, "between_those_O_Å": 3.31, "nearest_O's_metals": "In at 2.25 Å (6 O), In at 2.37 Å (6 O), In at 2.37 Å (6 O)", "Bader_charge_e": 0.57}], "atoms_within_3.5_Å_of_the_moving_H_xyz": "H 0.00 0.00 0.00; O -0.20 0.71 -0.64; O -0.44 -1.44 1.87; O 2.40 -0.58 -0.43; O -0.09 -2.21 -1.19; In 1.93 1.44 -0.72; Zn -1.46 -2.08 0.40; In -2.33 1.28 0.23; In -1.17 -0.69 -2.30; O -2.52 -0.65 -0.60; O 1.76 2.46 1.10; O -1.26 2.59 1.51; In 1.36 -1.23 2.72; In 1.92 -2.02 -1.88", "imaginary_wavenumber_cm⁻¹": 163, "over_the_lowest_site_eV": {"r²SCAN": 1.51, "HSE06": 1.54, "DD-PBE0": 1.54, "HISS": 1.72, "HSE06, relaxed": 1.55}, "prefactor_from_r²SCAN's_lowest_site_THz": {"100 °C": 17.0, "200 °C": 19.0, "300 °C": 20.0, "400 °C": 21.0}, "share_of_the_network's_resistance_in_r²SCAN": {"100 °C": "2%", "400 °C": "10%"}}, {"step": "the proton moves to another O", "top": "a saddle", "sites": ["In3", "In3"], "H_moves_Å": 2.24, "film's_change": {"furthest_move": "O by 0.29 Å"}, "hydrogen": [{"nearest_O_Å": 1.145, "next_O_Å": 1.32, "between_those_O_Å": 2.41, "nearest_O's_metals": "In at 2.12 Å (6 O), In at 2.16 Å (5 O), In at 2.25 Å (6 O)", "Bader_charge_e": 0.6}], "atoms_within_3.5_Å_of_the_moving_H_xyz": "H 0.00 0.00 0.00; O 0.46 0.05 -1.05; O -0.43 0.46 1.16; In 0.42 2.11 -0.14; In -2.42 0.35 0.38; In 1.34 -1.88 -0.95; O -1.62 1.99 -0.82; O 2.01 -1.69 1.05; O 2.32 1.86 0.79; O -0.20 -3.09 -0.10; O -2.68 -1.49 -0.57; In 0.26 0.16 -3.19; In -0.53 0.11 3.31; O -0.37 -2.06 -2.69; In 2.92 0.17 1.90", "imaginary_wavenumber_cm⁻¹": 739, "over_the_lowest_site_eV": {"r²SCAN": 1.18, "HSE06": 1.17, "DD-PBE0": 1.18, "HISS": 1.39, "HSE06, relaxed": 1.18}, "prefactor_from_r²SCAN's_lowest_site_THz": {"100 °C": 15.0, "200 °C": 7.6, "300 °C": 5.0, "400 °C": 3.8}, "share_of_the_network's_resistance_in_r²SCAN": {"100 °C": "0%", "400 °C": "0%"}, "sets_the_barrier_in": ["HISS"]}], "long-range_barrier_eV": {"r²SCAN": 1.3, "HSE06": 1.25, "DD-PBE0": 1.25, "HISS": 1.39, "HSE06, relaxed": 1.25}, "its_range_across_methods": {"eV": 0.14, "percent_of_their_mean": 11}, "that_barrier_plus_the_lowest_site's_formation_energy_eV": {"r²SCAN": -0.19, "HSE06": -0.03, "DD-PBE0": 0.29, "HISS": 0.36, "HSE06, relaxed": 0.01}, "level_(+1/−1)_between_the_lowest_forms,_with_H⁻_alone_at_−1,_from_the_conduction_edge_eV": {"r²SCAN": 1.07, "HSE06": 0.92, "DD-PBE0": 0.59, "HISS": 0.6, "HSE06, relaxed": 0.88}, "that_level_with_the_lower_of_H⁻_and_a_hydroxyl_beside_two_trapped_electrons_eV": {"r²SCAN": 0.99, "HSE06": 0.82, "DD-PBE0": 0.5, "HISS": 0.55, "HSE06, relaxed": 0.78}, "methods_agree_on_that_one's_sign": true, "note_on_it": "In r²SCAN it rests on a shallow trap, whose electrons the band may take in a larger cell.", "diffusivity": {"100 °C": {"log10_of_D_in_cm²/s": {"r²SCAN": -19.8, "HSE06": -19.6, "DD-PBE0": -19.7, "HISS": -20.7, "HSE06, relaxed": -19.7}, "range_in_decades": 1.1, "log10_of_D_at_the_edge": "the same", "proton's_over_deuteron's_in_r²SCAN": 2.9}, "200 °C": {"log10_of_D_in_cm²/s": {"r²SCAN": -16.1, "HSE06": -15.9, "DD-PBE0": -16.0, "HISS": -17.0, "HSE06, relaxed": -16.0}, "range_in_decades": 1.1, "log10_of_D_at_the_edge": "the same", "proton's_over_deuteron's_in_r²SCAN": 1.9}, "300 °C": {"log10_of_D_in_cm²/s": {"r²SCAN": -13.6, "HSE06": -13.5, "DD-PBE0": -13.6, "HISS": -14.5, "HSE06, relaxed": -13.6}, "range_in_decades": 1.0, "log10_of_D_at_the_edge": "the same", "proton's_over_deuteron's_in_r²SCAN": 1.6}, "400 °C": {"log10_of_D_in_cm²/s": {"r²SCAN": -11.8, "HSE06": -11.8, "DD-PBE0": -11.8, "HISS": -12.8, "HSE06, relaxed": -11.8}, "range_in_decades": 1.0, "log10_of_D_at_the_edge": "the same", "proton's_over_deuteron's_in_r²SCAN": 1.5}}, "Arrhenius_fit_of_D": {"activation_energy_eV": {"r²SCAN": 1.34, "HSE06": 1.3, "DD-PBE0": 1.3, "HISS": 1.32, "HSE06, relaxed": 1.3}, "log10_of_D0_in_cm²/s": {"r²SCAN": -1.8, "HSE06": -2.1, "DD-PBE0": -2.1, "HISS": -2.9, "HSE06, relaxed": -2.1}}, "notes": ["The defect was undone at 36 minima of charge +1, and gains of up to 0.07 eV were added back at 26 of all 297."], "run_times": ["rough r²SCAN relaxations of a search, in our DFT code, 42 runs (174 atoms): 34 to 231 s each on 4 vCPUs (AMD EPYC, Intel Xeon).", "rough r²SCAN searches for saddles, from guesses or nudged elastic bands, with their descents, in our DFT code, 120 runs (175 atoms): 678 to 3,868 s each on 4 vCPUs (AMD EPYC, Intel Xeon).", "rough r²SCAN searches for saddles, from guesses or nudged elastic bands, with their descents, in our DFT code, 11 runs (175 atoms): 137 to 879 s each on 8 vCPUs (AMD EPYC, Intel Xeon).", "r²SCAN relaxation and single point, in our DFT code, 7 runs (175 atoms): 14 to 19 s each on one H200.", "single points in HSE06, DD-PBE0, HISS, with the search for lower states, in our DFT code, 17 runs (175 atoms): 40 to 57 s each on one H200.", "HSE06 relaxation and single point, in our DFT code, 7 runs (175 atoms): 22 to 34 s each on one H200.", "the whole cell's rough r²SCAN force constants, by finite differences, in our DFT code, 17 runs (175 atoms): 134 to 221 s each on one H200.", "r²SCAN saddle search and single point, in our DFT code, 10 runs (175 atoms): 15 to 31 s each on one H200.", "HSE06 saddle search and single point, in our DFT code, 10 runs (175 atoms): 31 to 44 s each on one H200.", "the molecule H₂ in each method, in our DFT code (2 atoms): 136 s on one H200.", "r²SCAN saddle search and single point, in our DFT code, 3 runs (175 atoms): 266 to 271 s each on 8 vCPUs (AMD EPYC).", "single points in HSE06, DD-PBE0, HISS, with the search for lower states, in our DFT code, 3 runs (175 atoms): 48 to 58 s each on one H100.", "HSE06 saddle search and single point, in our DFT code, 3 runs (175 atoms): 33 to 41 s each on one H100.", "the whole cell's rough r²SCAN force constants, by finite differences, in our DFT code, 3 runs (175 atoms): 151 to 177 s each on one H100."]}